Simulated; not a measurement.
{"formula": "LaV(PO4)2", "space_group": "C2", "property": "band gap", "method": {"name": "HSE06, without phonons or spin–orbit coupling", "program": "dft", "known_error": "In our tests on seven magnetic oxides of Ti or V, HSE06's gap was 0.9 to 2.2 eV wider than the measured one."}, "notes": ["Whether the gap is direct is judged in the zone of the magnetic cell, which is twice as large as the crystal's primitive cell and folds its bands.", "Excitations within a partly filled d shell can absorb light far below this gap.", "The remaining notes are on the crystal's structure and ground state.", "r²SCAN+U can choose the wrong magnetic order, or give one to a crystal that really has none."], "values": {"band_gap_eV": 3.45, "gap_type": "direct", "least_direct_gap_eV": 3.45, "sizes_of_the_largest_moments_within_atomic_spheres_μB": {"V": 1.51}}, "structure": {"cell": {"a": 7.942, "b": 5.236, "c": 7.281, "beta": 93.92}, "sites": [["La", "2a", 0, 0, 0], ["V", "2b", 0, 0.9639, 0.5], ["P", "4c", 0.1313, 0.4598, 0.2787], ["O", "4c", 0.0088, 0.2313, 0.2969], ["O", "4c", 0.0345, 0.7161, 0.2805], ["O", "4c", 0.1997, 0.4249, 0.087], ["O", "4c", 0.2385, 0.9528, 0.5599]], "relaxed_in": "r²SCAN+U (U = 1 eV on V)", "starting_structure": "a calculated one from the Alexandria database"}, "ground_state": {"method": "r²SCAN+U", "program": "dft", "energy_above_hull_meV_per_atom": 22, "band_gap_eV": 1.73, "magnetic_order": "antiferromagnetic"}, "run_times": {"this_property": ["HSE06 single point (24 atoms, 32 k-points, spin-polarised): 59 s on 16 vCPUs (AMD EPYC)."]}}